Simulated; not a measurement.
{"formula": "C12H8Cl2N4Ni", "space_group": "P2_1/c", "property": "surface energy and band edges", "of": {"face": "(0 1 1)", "termination": "N, with H (out of CH) at 0.78 Å, C (out of C2H) at 0.93 Å, half a plane of C at 1.78 Å, C at 2.03 Å, H at 2.22 Å, H at 2.69 Å, half a plane of C at 2.85 Å, NH at 3.12 Å, C at 3.27 Å, C at 3.36 Å, CH (out of C2H) at 3.61 Å, C (out of CH) at 3.76 Å, CNCl at 4.10 Å, CH at 4.36 Å, Cl at 4.49 Å and NH at 5.06 Å beneath it as cut"}, "method": {"name": "r²SCAN+rVV10 on a slab", "program": "dft"}, "notes": ["The cut isn't flat, but goes round some atoms.", "The cut breaks no bond between nearest neighbours.", "The slab is bare and stoichiometric. A learned potential (PET-OMat) chose its cut and starting positions, from which r²SCAN+rVV10 relaxed it.", "The remaining notes are on the crystal's structure and ground state.", "Without a U, the gap in r²SCAN+rVV10 of a compound with moments on an open d shell can be several times too narrow.", "r²SCAN+rVV10 can choose the wrong magnetic order, or give one to a crystal that really has none."], "caution": "Some of these results are doubtful; see the notes after them.", "values": {"surface_energy_J_per_m2": null, "ionisation_energy_eV": null, "electron_affinity_eV": null}, "structure": {"cell": {"a": 3.549, "b": 6.923, "c": 25.778, "beta": 90.75}, "sites": [["Ni", "2a", 0, 0, 0], ["C", "4e", -0.0458, 0.1514, 0.5681], ["C", "4e", 0.0024, 0.0349, 0.6112], ["C", "4e", 0.1214, 0.0771, 0.1142], ["C", "4e", 0.1273, 0.119, 0.6575], ["C", "4e", 0.1838, 0.1816, 0.1593], ["C", "4e", 0.2045, -0.002, 0.7011], ["N", "4e", 0.0164, 0.1579, 0.069], ["N", "4e", 0.2734, 0.6083, 0.2344], ["H", "4e", 0.1383, 0.5904, 0.9685], ["H", "4e", -0.053, 0.6182, 0.108], ["H", "4e", 0.1665, 0.5773, 0.6135], ["H", "4e", 0.2777, 0.1114, 0.1946], ["Cl", "4e", 0.4858, 0.2042, 0.9669]], "relaxed_in": "r²SCAN+rVV10", "starting_structure": "a measured one from the Crystallography Open Database", "slab": {"atoms": 108, "thickness_A": 13.4, "surface_cell": {"a": 3.55, "b": 26.88, "gamma": 96.9}}}, "ground_state": {"method": "r²SCAN+rVV10", "program": "dft", "energy_above_hull_meV_per_atom": 280, "magnetic_order": "ferromagnetic", "kind_of_order_is_decided_in_this_method": false}, "notes_on_the_results": {"notes": ["More than 3.5 Å below the face, neighbouring atoms move 0.5 Å against each other as the slab relaxes, so it may no longer be a piece of this crystal. So its figures are unreliable, and none is given as a value.", "The remaining notes are on the crystal's structure and ground state.", "Its volume ends 7% smaller than in the measured structure from which it began. The calculation leaves out thermal and zero-point expansion.", "The magnetic order is undecided, since the lowest states are too close to rank with confidence."], "on_the_method": {"known_error": "None applies, since it gives no value."}}, "run_times": {"this_property": ["The learned potential PET-OMat, first guess at the structure, which DFT may not use (54 atoms): 26 s on 4 vCPUs (AMD EPYC).", "The learned potential PET-OMat, screening and relaxations of candidate slabs, 5 runs: from 11 s (at most 96 atoms) to 8.4 min (at most 200 atoms, 5 faces) on 16 vCPUs, summing to 16 min.", "r²SCAN+rVV10 relaxation in a fixed cell, 4 runs (spin-polarised, cell with vacuum): from 39 s (54 atoms, 15 k-points, 6 steps) to 4.2 min (108 atoms, 15 k-points, 10 steps) on 16 vCPUs, summing to 11 min.", "r²SCAN+rVV10 single point, 8 runs (spin-polarised): from 13 s (54 atoms, 18 k-points) to 58 s (108 atoms, 6 k-points, cell with vacuum) on 16 vCPUs (AMD EPYC), summing to 4.3 min.", "r²SCAN+rVV10 single point with band energies, 2 runs (18 k-points, spin-polarised): 14 s (54 atoms, bands at 1 k-point) and 2.1 min (108 atoms, bands at 28 k-points, cell with vacuum) on 16 vCPUs (AMD EPYC).", "HSE06 single point with band energies (54 atoms, 18 k-points, bands at 3 k-points, spin-polarised): 71 s on 32 vCPUs (AMD EPYC).", "HSE06 single point (54 atoms, 8 k-points, spin-polarised, cell with vacuum): 93 s on 16 vCPUs (AMD EPYC).", "Together these used 10 vCPU-hours.", "These runs were for 3 cuts of its faces together."]}}